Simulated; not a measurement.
{"material": "A free film of monoclinic (P2₁/c) HfO2 with (-111) faces, 5 layers of cations thick, with its lattice free, bare", "series": ["A free film of monoclinic (P2₁/c) HfO2 with (-111) faces, 5 layers of cations thick, bare. What changes is the strain.", "A free film of a compound in the phase monoclinic (P2₁/c) with (-111) faces, 5 layers of cations thick, with its lattice free, bare. What changes is the compound.", "A free film of monoclinic (P2₁/c) HfO2 with (-111) faces, with its lattice free, bare. What changes is the thickness.", "A free film of HfO2 with faces that come from the fluorite cube's {111}, 5 layers of cations thick, with its lattice free, bare. What changes is the phase and its face."], "method": "Plane-wave PAW DFT in VASP 6.6.1, with static nuclei and a 600 eV cutoff, on a neutral periodic film of Hf20O40 with 14 Å of vacuum and a dipole correction. It was cut from the crystal's r²SCAN+rVV10 structure (indexed on a cell of 5.087, 5.183 and 5.249 Å at 90.0°, 99.3° and 90.0°), with a face of 6.693 × 7.262 Å at 63.7°. Energies are on a 1×2 k-mesh that is shifted off Γ. Levels are on a 2×2 one with Γ, which can miss a band's edge, and so are HSE06's energies, as differences from r²SCAN+rVV10's. One-shot HSE06 is HSE06's energy and levels on r²SCAN+rVV10's orbitals, without self-consistency. There is no vibrational energy, substrate or electrode. It began as the film that was found at that lattice with the help of the learned potential PET-MAD, whose search is in its own record, and r²SCAN+rVV10 then relaxed its atoms and its face's cell, with steps from PET-MAD. Areas are those before that, and its bonds are compared with the crystal's with that strain undone. Every atom was free, with no symmetry. The other functionals' values are single points on that structure and on its crystal's. By our own marks, a film keeps its phase if at most a twentieth of its middle layers' bonds break, as few are new, and as vectors they lie within 0.42 Å of the crystal's on average. A bond that moves by over 1.2 Å counts as broken.", "known_errors": ["r²SCAN+rVV10's bare surface energies, as means over Wulff shapes, against 17 measured on oxides, nearly all by calorimetry on powders: 28% off on average (our mark is 25%), and 7 are too large in size; the changes between them are 79% off (mark 50%), and 37 of 49 go the right way. This missed our marks. The measurements disagree too: monoclinic ZrO2 has 3.45 J/m² by its heat of solution (Radha et al., 2009), and 1.93 by that of adsorbing water (Drazin and Castro, 2015).", "r²SCAN+rVV10's shifts of the outer atoms, against 18 from diffraction on TiO2, Al2O3, MgO and ZnO: 64% off on average (our mark is 40%), and 12 are too large in size; 16 of 18 have the right sign. This missed our marks.", "The crystals' ionisation energies in HSE06, one-shot or self-consistent, against 9 from photoemission on oxides and GaN: 7% off on average (our mark is 10%), and 3 are too large in size; the changes between them are 71% off (mark 50%), and 24 of 27 go the right way. This missed our marks.", "A search with twice the effort, from another seed, found a lower form, by over 0.02 J/m², in 0 of 40 bare films that keep their phase. The largest gain was 0.00 J/m², or 0% of their mean surface energy.", "The records give the forms so found, but a film with no such start may have missed as much.", "In PBEsol, Quantum ESPRESSO's energies for each area differ from VASP's by 1.1% on average, in 82 of our bare films.", "On average over the 348 of our bare HfO2 films that had both, one-shot HSE06 differs from self-consistent HSE06 by 0.3% in the energy for each area, +0.05 eV (+0.6%) in the ionisation energy and +0.13 eV (+2.5%) in the gap.", "Another code, our DFT code, with its own PAW files, puts the polar, antipolar and tetragonal crystals' r²SCAN+rVV10 energies over the monoclinic's within 2.1 meV per cation of VASP's, and within 3.5%."], "thickness_at_the_crystal's_density_nm": 1.57, "r²SCAN+rVV10_phase": "Of the 50 bonds that its middle has as cut, it has broken 0, and it has made 0 new. As vectors they lie 0.02 Å from the crystal's. The coordination there is 6.8. So it keeps its phase.", "energies": {"about": "The film's energy over that of its crystal, for the area of its two faces, so it's their mean.", "surface_energy_J_per_m2": {"r²SCAN+rVV10": 1.473, "r²SCAN": 1.246, "PBEsol": 1.146, "LDA": 1.316, "one-shot HSE06": 1.105, "spread_as_percent_of_the_main_value": 25}, "the_compound's_usual_phase": "monoclinic (P2₁/c)", "the_film's_energy_over_that_phase's_crystal_meV_per_cation": {"r²SCAN+rVV10": 400.5, "r²SCAN": 338.8, "PBEsol": 311.5, "LDA": 357.9, "one-shot HSE06": 300.4}}, "r²SCAN+rVV10_stress": {"principal_strains_percent": [-0.36, -1.43], "energy_gained_by_freeing_the_lattice_meV_per_cation": 8.6}, "levels_eV": {"the_top's_vacuum_over_the_bottom's": {"r²SCAN+rVV10": 0.0, "r²SCAN": 0.0, "PBEsol": 0.0, "LDA": 0.0}, "about_the_edges": "Against the vacuum beside each face. The film's own edges are its last filled and first empty levels, wherever in the film they lie. The crystal's edges are those of the bulk, placed by the mean potential at the middle layers' cations, so they leave out surface states and confinement.", "the_film's_own_edges": {"r²SCAN+rVV10": {"top": {"ionisation_energy": 6.89, "electron_affinity": 2.71}, "bottom": {"ionisation_energy": 6.89, "electron_affinity": 2.71}, "gap": 4.18}, "one-shot HSE06": {"top": {"ionisation_energy": 7.65, "electron_affinity": 2.25}, "bottom": {"ionisation_energy": 7.65, "electron_affinity": 2.25}, "gap": 5.4}}, "the_crystal's_edges": {"r²SCAN+rVV10": {"top": {"ionisation_energy": 7.28, "electron_affinity": 2.72}, "bottom": {"ionisation_energy": 7.28, "electron_affinity": 2.72}, "gap": 4.56}, "one-shot HSE06": {"top": {"ionisation_energy": 8.02, "electron_affinity": 2.26}, "bottom": {"ionisation_energy": 8.02, "electron_affinity": 2.26}, "gap": 5.75}}}, "r²SCAN+rVV10_structure": {"about": "Coordinations are Hoppe's effective ones, with their weighted bond lengths. An anion's charge is Bader's, with its hydrogens'. A face's anions are those down to 1.2 Å under its outer layer of cations.", "space_group_within_0.05_A": "P-1", "its_cut_leaves_two_like_faces": true, "the_crystal": {"coordination": 6.8, "bond_A": 2.125, "bader_charge_e": 2.65, "anions": ["4 O on 3 cations at 2.08 Å, -1.30 e", "4 O on 4 cations at 2.19 Å, -1.35 e"]}, "layers_of_cations_from_the_top": {"coordination": [5.9, 6.8, 6.8, 6.8, 5.9], "bond_A": [2.1, 2.119, 2.119, 2.119, 2.1], "bader_charge_e": [2.62, 2.65, 2.65, 2.65, 2.62]}, "spacings_between_them_A": [3.168, 3.159, 3.159, 3.168], "their_changes_from_the_crystal's_percent": [1.0, 0.8, 0.8, 1.0], "each_face's_anions_and_any_foreign_ones_inside": {"top": ["1 O on 2 cations at 1.97 Å, -1.21 e", "4 O on 3 cations at 2.12 Å, -1.32 e", "2 O on 4 cations at 2.17 Å, -1.35 e"], "bottom": ["1 O on 2 cations at 1.97 Å, -1.21 e", "4 O on 3 cations at 2.12 Å, -1.32 e", "2 O on 4 cations at 2.17 Å, -1.35 e"]}, "cell_A": [[6.6, 0.012, 0.0], [3.188, 6.489, 0.0], [0.0, 0.0, 29.1]], "fractional_positions": {"O": "0.7810 0.2125 0.7600; 0.1571 0.3443 0.7454; 0.6895 0.8592 0.7413; 0.3907 0.5271 0.7304; 0.1193 0.8883 0.7178; 0.8003 0.5316 0.6931; 0.3526 0.0590 0.6854; 0.6997 0.1945 0.6736; 0.1013 0.5927 0.6525; 0.4557 0.7083 0.6394; 0.0084 0.2372 0.6310; 0.6976 0.8833 0.6175; 0.4147 0.2604 0.5991; 0.1037 0.9046 0.5863; 0.6580 0.4347 0.5780; 0.0146 0.5594 0.5657; 0.4090 0.9485 0.5431; 0.7610 0.0782 0.5303; 0.3179 0.6051 0.5223; 0.0036 0.2527 0.5092; 0.7233 0.6255 0.4908; 0.4090 0.2731 0.4777; 0.9658 0.7999 0.4697; 0.3178 0.9296 0.4568; 0.7123 0.3188 0.4343; 0.0688 0.4434 0.4220; 0.6231 0.9735 0.4137; 0.3121 0.6177 0.4009; 0.0292 0.9948 0.3825; 0.7184 0.6410 0.3690; 0.2712 0.1697 0.3606; 0.6255 0.2855 0.3475; 0.0272 0.6836 0.3264; 0.3742 0.8191 0.3146; 0.9266 0.3465 0.3069; 0.6076 0.9898 0.2822; 0.3362 0.3510 0.2696; 0.0374 0.0189 0.2587; 0.5697 0.5339 0.2546; 0.9458 0.6656 0.2400", "Hf": "0.5212 0.2009 0.7295; 0.0358 0.6437 0.7201; 0.9854 0.2043 0.7101; 0.4750 0.7534 0.7099; 0.8191 0.5684 0.6205; 0.3375 0.0235 0.6123; 0.7735 0.1234 0.6055; 0.2987 0.5718 0.5959; 0.1233 0.9398 0.5120; 0.6475 0.3861 0.5030; 0.0794 0.4921 0.4970; 0.6034 0.9384 0.4880; 0.4282 0.3063 0.4041; 0.9533 0.7547 0.3945; 0.3893 0.8547 0.3877; 0.9078 0.3098 0.3795; 0.2519 0.1247 0.2901; 0.7414 0.6738 0.2899; 0.6911 0.2345 0.2799; 0.2056 0.6772 0.2704"}}, "run_times": ["a crystal's r²SCAN+rVV10 relaxation in VASP, with steps from PET-MAD (12 atoms): 473 s on 16 vCPUs (AMD EPYC).", "a search of the faces with the learned potential PET-MAD, 2 runs (60 atoms): 224 to 301 s each on 16 vCPUs (AMD EPYC, Intel Xeon).", "a film's r²SCAN+rVV10 relaxation in VASP, with steps from PET-MAD, 2 runs (60 atoms): 847 to 983 s each on 16 vCPUs (AMD EPYC).", "relaxations with the learned potential PET-MAD (60 atoms): 51 s on 8 vCPUs (Intel Xeon).", "a film's single points in VASP, in r²SCAN+rVV10, r²SCAN, PBEsol and the LDA, with Bader's charges by critic2 (60 atoms): 839 s on 16 vCPUs (Intel Xeon).", "a film's one-shot HSE06 single point in VASP, after one in r²SCAN+rVV10 (60 atoms): 1,043 s on 16 vCPUs (AMD EPYC).", "a crystal's single points in VASP, in r²SCAN+rVV10, r²SCAN, PBEsol and the LDA, with Bader's charges by critic2 (12 atoms): 213 s on 8 vCPUs (AMD EPYC).", "a crystal's one-shot HSE06 single point in VASP, after one in r²SCAN+rVV10, 2 runs (12 atoms): 135 to 283 s each on 8 vCPUs (AMD EPYC).", "a crystal's single points in VASP, in r²SCAN+rVV10, r²SCAN, PBEsol and the LDA, with Bader's charges by critic2 (12 atoms): 176 s on 16 vCPUs (AMD EPYC)."]}